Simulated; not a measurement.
{"material": "NiIn with Ag on 6 of 12 Ni sites and Zn on 4 of 12 In sites", "family": "alloyed compounds of solder joints and wire bonds", "design": {"compound": "NiIn", "pad_additive": "Ag", "pad_percent": 50, "solder_additive": "Zn", "solder_percent": 30}, "formula": "Ni3Ag3In4Zn2", "started_from": "a structure of the plain compound from a list of calculated crystals, which a learned potential may have relaxed", "space_group_of_that_start": "P6/mmm", "method": "r²SCAN, at 0 K, with the cell and atoms relaxed and without spin–orbit coupling", "check_against_measurements": {"summary": "For plain compounds the change of volume passed its check against diffraction, where differences between two missed by 1.6 percentage points (root mean square, 106 crystals), or 2.1 for those of Fe and Co (19). So did an additive's effect on it in alloys without Fe or Co, missing by 0.8 in 10 series. The heat was compared with calorimetry on 52 crystals, and on 11 additions, whose effects it missed by 3.7 kJ for each mole of atoms, against a bar of 2.5, and the energy above rivals is unchecked.", "properties": {"change of volume": {"bar": "missed, with an error in an additive's effect of 1.01 percentage points in alloys with Fe or Co, the only ones that missed, against a bar of 1 and 1.7 for predicting no change", "least_change_taken_as_resolved": "2.2 percentage points"}, "heat of reaction": {"bar": "missed, with an error in a change of 11 kJ for each mole of atoms, against a bar of 8 and 27 for predicting no change", "least_change_taken_as_resolved": "11.1 kJ/mol of atoms"}}}, "warnings": "The compound is in the lowest of the ordered structures that were tried, which isn't always the one that is known, and it may form only when hot or under pressure. Most measured compounds of Cu, Ni, Fe and Co give out more heat than is calculated, so a positive heat needn't mean that one doesn't form. The rivals are the elements and a list of binary compounds, calculated in the same way, with no solid solutions or ternary compounds. Phonons aren't tested.", "volume_change_on_forming_from_the_solid_elements_percent": 1.16, "heat_of_formation_kJ_per_mole_of_atoms": -5.98, "energy_above_its_rivals_kJ_per_mole_of_atoms": 9.73, "rivals_lowest_mixture_by_shares_of_the_atoms": {"Ag9In4": 0.361, "Ni2In3": 0.37, "Ni2Zn11": 0.094, "NiZn": 0.175}, "largest_move_of_an_atom_on_relaxing_angstrom": 0.72, "largest_strain_of_the_cells_shape_percent": 3.5, "passes_the_test_of_stability": false, "test_of_stability": "On relaxing, no atom moves by over 0.6 Å and the cell's shape strains by at most 12%. The crystal also lies at most 5 kJ for each mole of atoms above its rivals, or, if the compound without additives already lies above its own rivals, at most 5 kJ more than that.", "volume_cubic_angstrom_per_atom": 18.323, "density_g_per_cm3": 8.23, "structure_before_relaxing": {"cell_angstrom": [[6.937, 0.0, 0.0], [-1.2771, 6.8184, 0.0], [-2.8299, -3.4092, 9.2451]], "symbols": ["In", "In", "In", "Ag", "Ag", "Ni", "Zn", "Zn", "In", "Ni", "Ag", "Ag", "In", "In", "In", "Ni", "Ag", "Ni", "Zn", "Zn", "In", "Ni", "Ag", "Ni"], "fractional_positions": [[0.41667, 0.91667, 0.83333], [0.08333, 0.08333, 0.66667], [0.0, 0.0, 0.0], [0.75, -0.0, 0.75], [0.0, 0.75, 0.75], [0.25, 0.75, 0.0], [0.91667, 0.41667, 0.83333], [0.58333, 0.58333, 0.66667], [0.5, 0.5, 0.0], [0.25, 0.5, 0.75], [0.5, 0.25, 0.75], [0.75, 0.25, 0.0], [0.91667, 0.91667, 0.33333], [0.58333, 0.08333, 0.16667], [0.5, 0.0, 0.5], [0.25, 0.0, 0.25], [0.5, 0.75, 0.25], [0.75, 0.75, 0.5], [0.41667, 0.41667, 0.33333], [0.08333, 0.58333, 0.16667], [0.0, 0.5, 0.5], [0.75, 0.5, 0.25], [0.0, 0.25, 0.25], [0.25, 0.25, 0.5]]}, "structure_after_relaxing": {"cell_angstrom": [[6.8679, -0.1193, -0.0955], [-1.3831, 6.762, 0.0793], [-2.8705, -3.239, 9.5136]], "symbols": ["In", "In", "In", "Ag", "Ag", "Ni", "Zn", "Zn", "In", "Ni", "Ag", "Ag", "In", "In", "In", "Ni", "Ag", "Ni", "Zn", "Zn", "In", "Ni", "Ag", "Ni"], "fractional_positions": [[0.40022, 0.89329, 0.83504], [0.08739, 0.09003, 0.65838], [0.00497, -0.02226, 0.00997], [0.74868, -0.00288, 0.74892], [-0.05848, 0.686, 0.74765], [0.24654, 0.7444, 0.00583], [1.0062, 0.39775, 0.86783], [0.50041, 0.60501, 0.6174], [0.49711, 0.51669, -0.00312], [0.24775, 0.49383, 0.74174], [0.55744, 0.31837, 0.74516], [0.76002, 0.26217, 0.00039], [0.947, 0.89542, 0.34963], [0.5425, 0.10313, 0.15869], [0.49973, 0.00761, 0.49268], [0.24961, 0.00257, 0.25629], [0.47648, 0.72175, 0.2513], [0.74213, 0.74263, 0.49868], [0.47397, 0.3945, 0.36504], [0.04482, 0.62197, 0.1503], [-0.00742, 0.49605, 0.49909], [0.74894, 0.49993, 0.25194], [0.03063, 0.27763, 0.25474], [0.25333, 0.2544, 0.49644]]}, "additives_sites": "One ordered arrangement, the lowest that the learned potential PET-MAD found on relaxing candidates. It also gave the starting volume.", "run_times": ["search of arrangements with the learned potential PET-MAD (24 atoms): 180 s on 16 vCPUs (AMD EPYC).", "r²SCAN relaxation of the cell (24 atoms): 2,966 s on 16 vCPUs (Intel Xeon).", "r²SCAN relaxation of the cell (24 atoms): 1,201 s on 60 vCPUs (Intel Xeon).", "r²SCAN bands in the DFT code (24 atoms): 124 s on 60 vCPUs (Intel Xeon)."]}